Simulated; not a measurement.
{"formula": "CsAuI2Cl", "space_group": "I4/mmm", "property": "band gap", "method": {"name": "HSE06, without phonons or spin–orbit coupling, but for the values that name the coupling", "program": "dft", "known_error": "In our one test on a compound with trivalent Cu, Ag or Au, the mixed-valent AgO, HSE06's gap was a few tenths of an eV narrower than the measured one, though it often overstates other metals' gaps between d levels."}, "notes": ["HSE06's band edges were sought on its k-mesh, at points where the ground state's bands lie at or near their edges, and where its own levels pointed to a narrower gap. So a place that symmetry doesn't fix is usually taken from those bands, and is only rough.", "The change that spin–orbit coupling makes to the gap is from HSE06 made self-consistent with it.", "Coordinates of k are in the reciprocal axes of the conventional cell."], "values": {"band_gap_eV": 0.82, "gap_type": "indirect", "valence_top_at": "near k = (0.43, 0, 0.02)", "conduction_bottom_at": "near k = (0.49, 0, 0.01)", "least_direct_gap_eV": 0.85, "least_direct_gap_at": "near k = (0.49, 0, 0.01)", "band_gap_with_spin_orbit_eV": 0.74, "gap_type_with_spin_orbit": "indirect, but nearly direct", "least_direct_gap_with_spin_orbit_eV": 0.76}, "structure": {"cell": {"a": 8.15, "c": 11.101}, "sites": [["Cs", "4d", 0, 0.5, 0.25], ["Au", "2a", 0, 0, 0], ["Au", "2b", 0, 0, 0.5], ["I", "8h", 0.2323, 0.2323, 0], ["Cl", "4e", 0, 0, 0.291]], "relaxed_in": "r²SCAN+rVV10", "starting_structure": "a calculated one, made by putting other elements into a structure from the Materials Project or the Crystallography Open Database and relaxing it with the learned potential PET-OMat"}, "ground_state": {"method": "r²SCAN+rVV10", "program": "dft", "energy_above_hull_meV_per_atom": 5, "band_gap_eV": 0.56, "band_gap_with_spin_orbit_eV": 0.48, "magnetic_order": "none"}, "notes_on_the_results": {"notes": ["At their nearest, the two edges' k-points lie 0.05 Å⁻¹ apart.", "The coupling changes the ground state's gap by at most a third, and on average narrows its direct gaps by under a third of the least one, so the bands are taken not to be inverted by it.", "In hindsight, the test on AgO probably shows no error of HSE06's."]}, "run_times": {"this_property": ["HSE06 single point with band energies, 3 runs (10 atoms): from 13 s (16 k-points, bands at 3 k-points) to 31 s (75 k-points, bands at 4 k-points) on 16 vCPUs (AMD EPYC), summing to 66 s.", "HSE06+SOC single point with band energies (10 atoms, 3×3×3 k-mesh, bands at 3 k-points): 2.3 min on 32 vCPUs (Intel Xeon).", "Together these used 92 vCPU-minutes."]}}